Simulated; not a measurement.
{"formula": "BaNiIr2", "space_group": "R3m", "property": "magnetic ground state among collinear orders", "method": {"name": "r²SCAN", "program": "dft", "known_error": "On metals of V to Ni other than oxides and halides in our tests, it told rightly whether a magnet has a net moment or is an antiferromagnet in 82 of 96, made strong magnets' net moments 14% too large on average, and gave moments to 13 of 22 that have no magnetic order. Its competing phases and elements may have used one too. Put on one zero, their energies agreed within 0.13 meV per atom in nine of ten, but about one magnetic run in fifty ended in another state."}, "notes": ["The moments are spins alone, and a site's is that within a sphere whose radius is about 0.4 of its atom's shortest bond.", "A label such as Ir1 counts that element's sites, in the structure's order.", "The values with spin–orbit coupling rest on a further run, with no atom moved and the spins started along c. All the others leave it out.", "Plain r²SCAN's moments in the antiferromagnetic metals that we tested were about right where the measured ones are large, but 1 to 2 μB too high where those are about 2 μB or less. Plain r²SCAN also gives moments, small or large, to many metals that have no magnetic order.", "The magnetic orders were compared without spin–orbit coupling, which is strong on Ir, and can change which is lowest."], "caution": "Some of these results are doubtful; see the notes after them.", "structure": {"cell": {"a": 4.337, "c": 16.665}, "sites": [["Ba", "3a", 0, 0, 0], ["Ni", "3a", 0, 0, 0.1806], ["Ir", "3a", 0, 0, 0.4926], ["Ir", "3a", 0, 0, 0.8164]], "relaxed_in": "r²SCAN", "starting_structure": "a calculated one from the Alexandria database"}, "values": {"magnetic_order": "antiferromagnetic", "kind_of_order_is_decided_in_this_method": false, "net_moment_μB_per_formula_unit": 0.0, "site_moments_μB": {"Ni": [0.45, -0.45], "Ir1": [0.55, -0.55], "Ir2": [0.47, -0.47]}, "with_spin_orbit": {"sizes_of_spin_moments_μB": {"Ni": 0.5, "Ir": 0.48}}, "without_it_on_the_same_k_points": {"sizes_of_spin_moments_μB": {"Ni": 0.55, "Ir": 0.55}}, "list_of_orders": [{"order": "the ground state's order (spins opposed in none of the Ir1–Ni pairs at 2.53 Å, none of the Ir2–Ni pairs at 2.56 Å, all of the Ir1–Ni pairs at 5.20 Å and all of the Ir2–Ni pairs at 5.63 Å)", "energy_meV_per_magnetic_atom": -3.3}, {"order": "parallel spins", "energy_meV_per_magnetic_atom": 0}, {"order": "spins opposed in 2/3 of the Ir2–Ni pairs at 2.56 Å and 2/3 at 5.63 Å (0.3 μB on only half of the Ir)", "energy_meV_per_magnetic_atom": 26}]}, "ground_state": {"method": "r²SCAN", "program": "dft", "energy_above_hull_meV_per_atom": 65}, "notes_on_the_results": {"notes": ["By their coarse meshes of k-points, the list's energies can be several meV off.", "The magnetic order is undecided, since the lowest states are too close to rank with confidence. One of them has a net moment of 1.3 μB per formula unit, and the values are for another. Spins are parallel out to 5.03 Å, and opposed in all of the Ir1–Ni pairs at 5.20 Å and in all of the Ir1–Ir2 pairs at 5.40 Å. The spins form alternating (001) layers, 5.6 Å apart.", "This is the lowest state found from 18 collinear starts. The list's distances and energies, per Ni or Ir atom, are from rougher runs with fewer k-points, on the structure relaxed from parallel spins. With the full k-points, and relaxed only where that promised a gain, this state lies 3.0 meV per Ni or Ir atom below parallel spins. Relaxing this order promised next to no gain, so its structure is the one to which the parallel start relaxed. The list leaves out further states, from +26 up."]}}